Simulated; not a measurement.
{"formula": "Na2BaCoV2O8", "space_group": "P-3", "property": "band gap", "method": {"name": "HSE06, without phonons or spin–orbit coupling", "program": "dft", "known_error": "In our tests on 44 magnetic insulators of 3d metals, HSE06 missed the measured gap, mostly an edge of absorption, by 0.7 eV on average, and was usually too wide."}, "notes": ["The least direct gap is taken within one spin.", "Excitations within a partly filled d shell can absorb light far below this gap.", "The remaining notes are on the crystal's structure and ground state.", "r²SCAN+U can choose the wrong magnetic order, or give one to a crystal that really has none.", "With a U, an order of the d orbitals can distort a crystal far more than it really does."], "caution": "The crystal's structure or ground state is in some doubt; see the notes after the results.", "structure": {"cell": {"a": 5.519, "c": 7.058}, "sites": [["Na", "2d", "1/3", "2/3", 0.3329], ["Ba", "1a", 0, 0, 0], ["Co", "1b", 0, 0, 0.5], ["V", "2d", "1/3", "2/3", 0.7634], ["O", "2d", "1/3", "2/3", 0.002], ["O", "6g", 0.1017, 0.3381, 0.6792]], "relaxed_in": "r²SCAN+U (U = 2.3 eV on Co and 1 eV on V)", "starting_structure": "a measured one from the Crystallography Open Database"}, "values": {"band_gap_eV": 3.68, "gap_type": "indirect", "valence_top_at": "L", "conduction_bottom_at": "Γ", "least_direct_gap_eV": 3.93, "least_direct_gap_at": "Γ", "sizes_of_the_largest_moments_within_atomic_spheres_μB": {"Co": 2.63}}, "measured": ["Measured on Na2BaCo(VO4)2 (P-3m1): ordered moment 2.2 μB (for Co, 0.3 K, neutron powder diffraction)."], "ground_state": {"method": "r²SCAN+U", "program": "dft", "energy_above_hull_meV_per_atom": 0, "band_gap_eV": 2.8, "magnetic_order": "ferromagnetic", "kind_of_order_is_decided_in_this_method": false}, "notes_on_the_results": {"notes": ["Both edges belong to the minority spin.", "The remaining notes are on the crystal's structure and ground state.", "The crystal's relaxation began in space group P-3m1 with 14 atoms in the primitive cell, and didn't keep that symmetry.", "The magnetic order is undecided, since the lowest states are too close to rank with confidence.", "The gap depends on the order: in r²SCAN+U and on the same k-points, another state, with opposed spins and no net moment, has a gap that is 0.06 eV wider."]}, "run_times": {"this_property": ["HSE06 single point with band energies (14 atoms, 48 k-points, bands at 5 k-points, spin-polarised): 72 s on 16 vCPUs (AMD EPYC)."]}}